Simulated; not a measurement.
{"molecule": "HfCl3(OEt)", "what": "How trichloro(ethoxo)hafnium ionises, takes up an electron and breaks into ions, in the gas", "formula": "C2H5Cl3HfO", "ligands": {"OEt": "ethoxo"}, "about": "Each species is calculated as one molecule in vacuum, in its lowest form found. Molecules are chosen to fill series, and some have never been made.", "series": ["The ions of MCl3(OEt), in the gas", "The ions of HfCl3X, in the gas", "The ions of HfClₙ(OEt), in the gas", "The ions of HfCl₄₋ₙ(OEt)ₙ, in the gas", "Ions by the loss of Cl from MCl3(OEt), in the gas", "Ions by the loss of Cl from HfCl3X, in the gas", "Ions by the loss of Cl from HfClₙ(OEt), in the gas", "Ions by the loss of OEt from MCl3(OEt), in the gas", "Ions by the loss of X from HfCl3X, in the gas", "Ions by the loss of OEt from HfClₙ(OEt), in the gas"], "method": {"program": "PySCF 2.15.1, with density fitting. Our own code converges most of its orbitals, by direct minimisation, moves the atoms, and does some of its sums in a faster order.", "structures": "Relaxed in ωB97X-D3(BJ) and def2-TZVP (def2-SVP on C and H past 12 atoms), with core potentials beyond Kr, and with diffuse s and p functions for an anion. Differences of its forces gave the harmonic vibrations. Hirshfeld's charges and spins rest on spherical, spin-restricted Hartree–Fock atoms in their ground configurations, with fractional fillings.", "search": "A neutral's shapes, conformers and spins were searched with the learned potential OrbMol-v2, and then with DFT. Each ion was relaxed in its likely spins, first in def2-SVP, from the neutral's structure, from forms that the potential proposed and, with up to 8 atoms, from stretched and bent ones. It's the lowest form that any start reached, even if its bonds changed. Other isomers weren't searched for, and may lie lower.", "energies": "Differences of single points on those structures, with all electrons and scalar relativity (X2C), in x2c-TZVPPall with diffuse s, p and d functions (on H, x2c-TZVPall with a diffuse s). Each electronic state is the lowest found in ωB97X-D3(BJ), and the other methods start from it. Open shells are unrestricted, and so is a singlet where that was found to lower it. The main method is ωB97M-V, whose VV10 term is added after convergence, and B2GP-PLYP is a double hybrid. Each species has the spin that is lowest in ωB97M-V, unless all three other functionals put another lower. PBE0, and r²SCAN more so, tend to spread a hole or an extra electron too widely, which makes such ions too stable. An anion counts only if it holds its electron, in ωB97M-V and at its own structure, since the energy of one that doesn't depends on the basis.", "CCSD(T)": "On BHandHLYP's determinant of the same state, in x2c-QZVPPall with diffuse s to f functions (on H, x2c-TZVPPall with diffuse s and p). The empty orbitals are cut to the natural ones with fillings over about 10⁻⁴, and MP2 adds the rest. The valence is correlated, with the outer core of groups 1 to 12 and the filled d shell of groups 13 and 14. It isn't extrapolated to a complete basis.", "shared_terms": "Every method's value includes the same spin–orbit shift, from two-component X2C with Boettger's screening, in a split-valence basis, with 30% exact and 70% non-collinear Slater exchange, whose spin part is scaled where a transition metal's spin would otherwise change. In tests that scaling itself lowered a state by up to 0.14 eV (2% of an ionisation energy), and which states had it isn't recorded. The shift can also miss much of a degenerate level's lowering, which matters most in small radicals of heavy metals. Adiabatic values and thresholds are for 0 K, with the same unscaled zero-point energies. Vertical ones have none. An affinity is positive where the anion lies below the neutral.", "neutrals_whose_search_was_refined_in_PBE0-D3(BJ)_in_dft": ["HfCl3(OEt)", "HfCl2(OEt)", "HfCl3", "OEt"]}, "checks_against_measurements": ["On 24 measured vertical ionisation energies of transition metals' compounds (d⁰ and d¹⁰ halides and oxides, metallocenes and two carbonyls), ωB97M-V is off by a mean of 0.22 eV (2.3%), which passes the limit of 5% that was set beforehand, as do its trends. It had no case like this one, so this counts as unchecked.", "On 23 measured adiabatic ionisation energies of transition metals' compounds (small oxides, carbonyls, Cp compounds and three monofluorides), ωB97M-V is off by a mean of 0.22 eV (2.9%), which passes the limit of 5% that was set beforehand, as do its trends. It had no case like this one, so this counts as unchecked.", "On 36 measured adiabatic electron affinities of transition metals' compounds (mostly oxides and carbonyls, with only two halides), ωB97M-V is off by a mean of 0.20 eV (9.8%), which passes the limit of 12% that was set beforehand, as do its trends. It had no case like this one, so this counts as unchecked.", "On 14 measured vertical detachment energies (two thirds of them of metal halides' closed-shell anions), ωB97M-V is off by a mean of 0.13 eV (2.7%), but that is too few to judge. It gave no value for 1 more. Its mean signed error is -2.0%, and its largest is 0.22 eV. Its differences between related molecules are 17% off, and 5 of the 5 that are clearly not zero have the right sign. The other methods' mean errors are PBE0-D3(BJ) 11.1% on 14, r²SCAN-D4 15.0% on 14, B2GP-PLYP-D3(BJ) 5.4% on 14, CCSD(T) 1.2% on 14.", "On 16 measured thresholds of dissociative ionisation (of halomethanes, three hydrides and three carbonyls), ωB97M-V is off by a mean of 0.25 eV (2.1%), which passes the limit of 3% that was set beforehand, as do its trends. It had no case like this one, so this counts as unchecked.", "Vertical affinities and the other thresholds have no check of their own."], "check_of_the_search": "120 of these molecules, of up to 25 atoms, were drawn at random and calculated again from other starts, with twice the search. Of 63 main-group ones, 59 kept their ionisation energies and adiabatic affinity within 0.05 eV (about 0.5% of an ionisation energy), and in 1 a value changed by over 0.2 eV or only one search found the ion. Of 57 with a transition metal, 54 kept their ionisation energies and adiabatic affinity within 0.05 eV (about 0.5% of an ionisation energy), and in none a value changed by over 0.2 eV or only one search found the ion.", "check_in_a_second_code": "Psi4 1.11 repeated ωB97M-V's single points for 56 small molecules drawn at random, from its own first guess and with no search for the electronic state. Of 99 adiabatic ionisation energies and affinities, 88 agree within 0.02 eV (about 0.2% of an ionisation energy, or 1% of an affinity), and 9 differ by over 0.1 eV. In 8 of those Psi4's total energies are the higher, as they would be if it stopped in a higher state. The median difference is 0.3 meV. ", "doubts": ["Some of these results are doubtful; see the notes after them."], "ionisation": {"vertical_ionisation_energy": {"eV": {"ωB97M-V": 11.13, "PBE0-D3(BJ)": 10.66, "r²SCAN-D4": 10.29, "B2GP-PLYP-D3(BJ)": 11.28, "CCSD(T)": 11.32}, "agreement": "They agree on its sign, and span 1.03 eV (9% of ωB97M-V's).", "of_which_eV": {"spin–orbit": 0.0}}, "adiabatic_ionisation_energy": {"eV": {"ωB97M-V": 10.33, "PBE0-D3(BJ)": 10.13, "r²SCAN-D4": 10.01, "B2GP-PLYP-D3(BJ)": 10.48, "CCSD(T)": 10.56}, "agreement": "They agree on its sign, and span 0.55 eV (5% of ωB97M-V's).", "of_which_eV": {"zero-point": -0.13, "spin–orbit": 0.02}}, "the_ion's_relaxation_from_the_neutral's_structure_in_ωB97M-V_eV": -0.7, "the_orbital_that_is_emptied_in_ωB97M-V": {"percent_on": {"O 2p": 49, "Cl 3p": 24, "H 1s": 15, "C 2p": 9}, "rms_radius_Å": 2.1, "without_that_electron_it_is_a": "doublet"}}, "attachment": {"adiabatic_electron_affinity": {"eV": {"ωB97M-V": 0.62, "PBE0-D3(BJ)": 0.59, "r²SCAN-D4": 0.61, "B2GP-PLYP-D3(BJ)": 0.52, "CCSD(T)": 0.6}, "agreement": "They agree on its sign, and span 0.10 eV (16% of ωB97M-V's).", "of_which_eV": {"zero-point": 0.04, "spin–orbit": -0.03}}, "anion's_vertical_detachment_energy": {"eV": {"ωB97M-V": 2.01, "PBE0-D3(BJ)": 2.01, "r²SCAN-D4": 2.04, "B2GP-PLYP-D3(BJ)": 1.92, "CCSD(T)": 1.94}, "agreement": "They agree on its sign, and span 0.12 eV (6% of ωB97M-V's).", "of_which_eV": {"spin–orbit": 0.01}}, "the_extra_electron's_orbital_in_the_relaxed_anion_in_ωB97M-V": {"percent_on": {"Hf 5d": 59, "Hf 6s": 25, "Cl 3p": 7, "beyond the free atoms' filled and partly filled shells": 8}, "rms_radius_Å": 1.8, "without_that_electron_it_is_a": "singlet"}, "notes": ["At the neutral's structure, HfCl3(OEt)⁻ isn't bound in these calculations, so no vertical affinity is given.", "With its dipole of 3.5 D in ωB97M-V, the neutral may hold an electron very weakly at its own structure, farther out than these bases reach."]}, "breaking": {"a_threshold_is": "The least energy that an electron has to bring, for two parts at rest in their lowest forms. An ion can appear later than that, since no barrier or rate of breaking is calculated, and attachment happens only at the molecule's resonances, which aren't calculated either. A negative threshold means that the step gives out energy. To break a bond into neutrals or an ion pair, an electron usually has to excite the molecule first, which can take several eV more than the energy given. Only the breaks that are listed were calculated, and another, such as one within a ligand or the loss of H2 or HX, may need less.", "breaks": [{"parts": [{"species": "HfCl2(OEt)", "name": "dichloro(ethoxo)hafnium", "spins": {"HfCl2(OEt)": "doublet", "HfCl2(OEt)⁺": "singlet", "HfCl2(OEt)⁻": "singlet"}, "in_ωB97M-V_eV": {"adiabatic ionisation energy": 7.03, "adiabatic electron affinity": 0.94}}, {"species": "Cl", "name": "chlorine atom", "spins": {"Cl": "doublet", "Cl⁺": "triplet", "Cl⁻": "singlet"}, "in_ωB97M-V_eV": {"adiabatic ionisation energy": 12.99, "adiabatic electron affinity": 3.59}}], "thresholds": [{"bond dissociation energy at 0 K": "HfCl3(OEt) → HfCl2(OEt) + Cl", "eV": {"ωB97M-V": 5.31, "PBE0-D3(BJ)": 5.24, "r²SCAN-D4": 5.29, "B2GP-PLYP-D3(BJ)": 5.33, "CCSD(T)": 5.28}, "agreement": "They agree on its sign, and span 0.09 eV (2% of ωB97M-V's).", "of_which_eV": {"zero-point": -0.05, "spin–orbit": -0.02}}, {"dissociative ionisation": "e⁻ + HfCl3(OEt) → HfCl2(OEt)⁺ + Cl + 2 e⁻", "eV": {"ωB97M-V": 12.34, "PBE0-D3(BJ)": 12.26, "r²SCAN-D4": 12.33, "B2GP-PLYP-D3(BJ)": 12.32, "CCSD(T)": 12.33}, "agreement": "They agree on its sign, and span 0.08 eV (1% of ωB97M-V's).", "of_which_eV": {"zero-point": -0.03, "spin–orbit": -0.04}, "dissociation_energy_of_HfCl3(OEt)⁺_into_these_in_ωB97M-V_eV": 2.02}, {"dissociative ionisation": "e⁻ + HfCl3(OEt) → HfCl2(OEt) + Cl⁺ + 2 e⁻", "eV": {"ωB97M-V": 18.3, "PBE0-D3(BJ)": 18.22, "r²SCAN-D4": 18.32, "B2GP-PLYP-D3(BJ)": 18.22, "CCSD(T)": 18.18}, "agreement": "They agree on its sign, and span 0.14 eV (1% of ωB97M-V's).", "of_which_eV": {"zero-point": -0.05, "spin–orbit": 0.01}, "dissociation_energy_of_HfCl3(OEt)⁺_into_these_in_ωB97M-V_eV": 7.97}, {"dissociative attachment": "e⁻ + HfCl3(OEt) → HfCl2(OEt)⁻ + Cl", "eV": {"ωB97M-V": 4.37, "PBE0-D3(BJ)": 4.42, "r²SCAN-D4": 4.55, "B2GP-PLYP-D3(BJ)": 4.39, "CCSD(T)": 4.21}, "agreement": "They agree on its sign, and span 0.34 eV (8% of ωB97M-V's).", "of_which_eV": {"zero-point": -0.08, "spin–orbit": -0.02}, "dissociation_energy_of_HfCl3(OEt)⁻_into_these_in_ωB97M-V_eV": 4.99}, {"dissociative attachment": "e⁻ + HfCl3(OEt) → HfCl2(OEt) + Cl⁻", "eV": {"ωB97M-V": 1.72, "PBE0-D3(BJ)": 1.72, "r²SCAN-D4": 1.72, "B2GP-PLYP-D3(BJ)": 1.82, "CCSD(T)": 1.75}, "agreement": "They agree on its sign, and span 0.10 eV (6% of ωB97M-V's).", "of_which_eV": {"zero-point": -0.05, "spin–orbit": 0.02}, "dissociation_energy_of_HfCl3(OEt)⁻_into_these_in_ωB97M-V_eV": 2.34}, {"ion pair": "e⁻ + HfCl3(OEt) → HfCl2(OEt)⁺ + Cl⁻ + e⁻", "eV": {"ωB97M-V": 8.76, "PBE0-D3(BJ)": 8.74, "r²SCAN-D4": 8.76, "B2GP-PLYP-D3(BJ)": 8.82, "CCSD(T)": 8.81}, "agreement": "They agree on its sign, and span 0.08 eV (1% of ωB97M-V's).", "of_which_eV": {"zero-point": -0.03, "spin–orbit": 0.0}}]}, {"parts": [{"species": "HfCl3", "name": "hafnium trichloride", "spins": {"HfCl3": "doublet", "HfCl3⁺": "singlet", "HfCl3⁻": "singlet"}, "in_ωB97M-V_eV": {"adiabatic ionisation energy": 7.78, "adiabatic electron affinity": 1.34}}, {"species": "OEt", "name": "ethoxyl radical", "spins": {"OEt": "doublet", "OEt⁺": "singlet", "OEt⁻": "singlet"}, "in_ωB97M-V_eV": {"adiabatic ionisation energy, to OEt⁺ (rearranged)": 6.28, "adiabatic electron affinity": 1.55}, "notes": ["OEt⁺ has 1 stretched or broken C–H bond (1.89 Å) and 1 new O–H contact at a bonding distance (0.98 Å).", "In the search's def2-SVP, the lowest form with the neutral's bonds is a triplet 3.9 eV higher, which may not be a minimum."]}], "thresholds": [{"bond dissociation energy at 0 K": "HfCl3(OEt) → HfCl3 + OEt", "eV": {"ωB97M-V": 5.34, "PBE0-D3(BJ)": 5.18, "r²SCAN-D4": 5.18, "B2GP-PLYP-D3(BJ)": 5.5, "CCSD(T)": 5.47}, "agreement": "They agree on its sign, and span 0.32 eV (6% of ωB97M-V's).", "of_which_eV": {"zero-point": -0.18, "spin–orbit": 0.05}}, {"dissociative ionisation": "e⁻ + HfCl3(OEt) → HfCl3⁺ + OEt + 2 e⁻", "eV": {"ωB97M-V": 13.12, "PBE0-D3(BJ)": 12.93, "r²SCAN-D4": 12.96, "B2GP-PLYP-D3(BJ)": 13.25, "CCSD(T)": 13.27}, "agreement": "They agree on its sign, and span 0.34 eV (3% of ωB97M-V's).", "of_which_eV": {"zero-point": -0.16, "spin–orbit": 0.04}, "dissociation_energy_of_HfCl3(OEt)⁺_into_these_in_ωB97M-V_eV": 2.79}, {"dissociative ionisation": "e⁻ + HfCl3(OEt) → HfCl3 + OEt⁺ (rearranged) + 2 e⁻", "eV": {"ωB97M-V": 11.62, "PBE0-D3(BJ)": 11.58, "r²SCAN-D4": 11.62, "B2GP-PLYP-D3(BJ)": 11.78, "CCSD(T)": 11.78}, "agreement": "They agree on its sign, and span 0.20 eV (2% of ωB97M-V's).", "of_which_eV": {"zero-point": -0.06, "spin–orbit": 0.05}, "dissociation_energy_of_HfCl3(OEt)⁺_into_these_in_ωB97M-V_eV": 1.29}, {"dissociative attachment": "e⁻ + HfCl3(OEt) → HfCl3⁻ + OEt", "eV": {"ωB97M-V": 4.0, "PBE0-D3(BJ)": 3.98, "r²SCAN-D4": 4.08, "B2GP-PLYP-D3(BJ)": 4.17, "CCSD(T)": 4.02}, "agreement": "They agree on its sign, and span 0.19 eV (5% of ωB97M-V's).", "of_which_eV": {"zero-point": -0.19, "spin–orbit": 0.04}, "dissociation_energy_of_HfCl3(OEt)⁻_into_these_in_ωB97M-V_eV": 4.62}, {"dissociative attachment": "e⁻ + HfCl3(OEt) → HfCl3 + OEt⁻", "eV": {"ωB97M-V": 3.79, "PBE0-D3(BJ)": 3.72, "r²SCAN-D4": 3.69, "B2GP-PLYP-D3(BJ)": 3.89, "CCSD(T)": 3.81}, "agreement": "They agree on its sign, and span 0.20 eV (5% of ωB97M-V's).", "of_which_eV": {"zero-point": -0.17, "spin–orbit": 0.05}, "dissociation_energy_of_HfCl3(OEt)⁻_into_these_in_ωB97M-V_eV": 4.41}, {"ion pair": "e⁻ + HfCl3(OEt) → HfCl3⁻ + OEt⁺ (rearranged) + e⁻", "eV": {"ωB97M-V": 10.28, "PBE0-D3(BJ)": 10.39, "r²SCAN-D4": 10.52, "B2GP-PLYP-D3(BJ)": 10.45, "CCSD(T)": 10.33}, "agreement": "They agree on its sign, and span 0.24 eV (2% of ωB97M-V's).", "of_which_eV": {"zero-point": -0.07, "spin–orbit": 0.04}}]}], "notes": ["In ωB97M-V the lowest dissociative ionisation here is e⁻ + HfCl3(OEt) → HfCl3 + OEt⁺ (rearranged) + 2 e⁻, at 11.62 eV. It's the lowest in the other methods too.", "Of the thresholds given, the lowest whose ion keeps its own bonds is e⁻ + HfCl3(OEt) → HfCl2(OEt)⁺ + Cl + 2 e⁻, at 12.34 eV.", "In ωB97M-V the lowest dissociative attachment here is e⁻ + HfCl3(OEt) → HfCl2(OEt) + Cl⁻, at 1.72 eV. It's the lowest in the other methods too."]}, "structures": [{"species": "HfCl3(OEt)", "spin": "singlet", "in_ωB97X-D3(BJ)": {"parts": [{"part": "Hf", "count": 1, "Hirshfeld_charge_e": 0.72}, {"part": "Cl", "count": 3, "distances_Å": {"Hf–Cl": 2.341}, "Hirshfeld_charge_e": -0.2}, {"part": "OEt", "count": 1, "distances_Å": {"Hf–O": 1.872}, "Hirshfeld_charge_e": -0.12}], "angles_degrees": {"Cl–Hf–Cl": [110, 111], "Cl–Hf–O": [108, 109]}, "zero_point_energy_eV": 2.023, "atoms_Å": "Hf 0.000 0.000 0.000; Cl 2.195 0.718 0.381; Cl -1.315 1.786 -0.745; Cl -0.039 -1.739 -1.567; C -2.737 -0.212 2.872; C -1.416 -0.954 2.798; O -0.725 -0.620 1.611; H -3.260 -0.470 3.796; H -2.572 0.868 2.856; H -3.375 -0.478 2.026; H -1.572 -2.036 2.804; H -0.773 -0.697 3.645"}}, {"species": "HfCl3(OEt)⁺", "spin": "doublet", "⟨S²⟩_in_ωB97M-V": 0.76, "starts_relaxed": {"by the learned potential": 24, "by DFT": 3}, "in_ωB97X-D3(BJ)": {"parts": [{"part": "Hf", "count": 1, "Hirshfeld_charge_e": 0.81, "Hirshfeld_spin": 0.01}, {"part": "Cl", "count": 3, "distances_Å": {"Hf–Cl": 2.283}, "Hirshfeld_charge_e": -0.09, "Hirshfeld_spin": 0.0}, {"part": "OEt", "count": 1, "distances_Å": {"Hf–O": 2.114}, "Hirshfeld_charge_e": 0.45, "Hirshfeld_spin": 0.95}], "angles_degrees": {"Cl–Hf–Cl": [113, 114], "Cl–Hf–O": [103, 109]}, "zero_point_energy_eV": 1.894, "atoms_Å": "Hf 0.000 0.000 0.000; Cl 2.237 0.004 -0.454; Cl -0.989 2.055 -0.162; Cl -1.165 -1.637 -1.090; C -2.686 -0.472 2.409; C -1.284 -0.656 2.907; O -0.272 -0.494 2.038; H -3.395 -0.629 3.222; H -2.825 0.541 2.020; H -2.908 -1.191 1.614; H -1.079 -1.634 3.429; H -1.006 -0.036 3.807"}}, {"species": "HfCl3(OEt)⁻", "spin": "doublet", "⟨S²⟩_in_ωB97M-V": 0.75, "starts_relaxed": {"by the learned potential": 24, "by DFT": 3}, "in_ωB97X-D3(BJ)": {"parts": [{"part": "Hf", "count": 1, "Hirshfeld_charge_e": 0.4, "Hirshfeld_spin": 0.85}, {"part": "Cl", "count": 1, "distances_Å": {"Hf–Cl": 2.453}, "Hirshfeld_charge_e": -0.37, "Hirshfeld_spin": 0.04}, {"part": "Cl", "count": 2, "distances_Å": {"Hf–Cl": 2.447}, "Hirshfeld_charge_e": -0.35, "Hirshfeld_spin": 0.03}, {"part": "OEt", "count": 1, "distances_Å": {"Hf–O": 1.941}, "Hirshfeld_charge_e": -0.32, "Hirshfeld_spin": 0.04}], "angles_degrees": {"Cl–Hf–Cl": [93, 94, 147], "Cl–Hf–O": [95, 97, 146]}, "zero_point_energy_eV": 1.984, "atoms_Å": "Hf 0.000 0.000 0.000; Cl 2.089 1.211 -0.431; Cl -1.385 1.984 -0.359; Cl 0.821 -2.116 -0.895; C -3.136 0.015 2.494; C -1.888 -0.859 2.531; O -1.173 -0.764 1.345; H -3.689 -0.060 3.437; H -2.860 1.058 2.321; H -3.789 -0.295 1.675; H -2.173 -1.908 2.700; H -1.253 -0.558 3.377"}}], "notes_on_the_results": {"doubts": ["OEt keeps 1 imaginary mode, of up to 64i cm⁻¹, which pushing the atoms that way didn't remove."]}, "run_times": ["ωB97X-D3(BJ) relaxations of a neutral species, with its vibrations, and its single points in four functionals and with spin–orbit coupling, and its ions at that structure, its Hartree–Fock orbitals and its dipole in small fields, in PySCF, 2 runs (11 to 12 atoms): 820 to 1,756 s each on 8 vCPUs (AMD EPYC).", "CCSD(T) in a quadruple-zeta basis, in PySCF, 5 runs (12 atoms): 937 to 10,684 s each on 32 vCPUs (AMD EPYC, Intel Xeon).", "search over the ions' shapes, conformers and spins, with the learned potential OrbMol-v2, 4 runs (4 to 12 atoms): 16 to 68 s each on 4 vCPUs (AMD EPYC, Intel Xeon).", "ωB97X-D3(BJ) relaxations of a cation, with its vibrations, and its single points in four functionals and with spin–orbit coupling, in PySCF, 2 runs (11 to 12 atoms): 910 to 2,412 s each on 8 vCPUs (AMD EPYC).", "ωB97X-D3(BJ) relaxations of an anion, with its vibrations, and its single points in four functionals and with spin–orbit coupling, in PySCF, 2 runs (11 to 12 atoms): 1,216 to 1,605 s each on 8 vCPUs (AMD EPYC, Intel Xeon).", "CCSD(T) in a quadruple-zeta basis, in PySCF, 12 runs (4 to 11 atoms): 78 to 6,940 s each on 16 vCPUs (AMD EPYC, Intel Xeon).", "ωB97X-D3(BJ) relaxations of a neutral species, with its vibrations, and its single points in four functionals and with spin–orbit coupling, and its ions at that structure, its Hartree–Fock orbitals and its dipole in small fields, in PySCF, 3 runs (1 to 8 atoms): 20 to 545 s each on 4 vCPUs (AMD EPYC).", "CCSD(T) in a quadruple-zeta basis, in PySCF, 6 runs (1 to 8 atoms): 6 to 244 s each on 4 vCPUs (AMD EPYC).", "ωB97X-D3(BJ) relaxations of a cation, with its vibrations, and its single points in four functionals and with spin–orbit coupling, in PySCF, 3 runs (1 to 8 atoms): 14 to 374 s each on 4 vCPUs (AMD EPYC).", "ωB97X-D3(BJ) relaxations of an anion, with its vibrations, and its single points in four functionals and with spin–orbit coupling, in PySCF, 3 runs (1 to 8 atoms): 13 to 726 s each on 4 vCPUs (AMD EPYC)."]}